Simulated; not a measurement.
{"formula": "AgGaAl2", "space_group": "C2/c", "property": "electric field gradients and quadrupole couplings", "method": {"name": "r²SCAN", "program": "dft", "known_error": "In our tests on 74 crystals, 83 quadrupole couplings of various elements lay typically 10% from the measured ones, and within 25% four times in five, though small ones can be far off."}, "notes": ["The gradients are for atoms at rest. Vzz is the tensor's principal value of largest size. A coupling is the size of eQVzz/h, for the isotope's tabulated quadrupole moment Q (Stone, IAEA, INDC(NDS)-0833, 2021)."], "caution": "Some of these results are doubtful; see the notes after them.", "structure": {"cell": {"a": 9.401, "b": 5.868, "c": 5.143, "beta": 110.56}, "sites": [["Ag", "4e", 0, 0.1326, 0.25], ["Ga", "4e", 0, 0.6298, 0.25], ["Al", "8f", 0.2485, 0.1199, 0.7409]], "relaxed_in": "r²SCAN", "starting_structure": "a calculated one from the Alexandria database"}, "values": {"sites": {"Ag": {"Vzz_1e21_V_per_m2": -4.43, "asymmetry": 0.04}, "Ga": {"Vzz_1e21_V_per_m2": -6.06, "asymmetry": 0.11, "isotope": "69Ga", "quadrupole_coupling_size_MHz": 25.1, "highest_NQR_line_MHz": 12.6}, "Al": {"Vzz_1e21_V_per_m2": -0.63, "asymmetry": 0.92, "Vzz_axis": "towards a neighbouring Ag", "isotope": "27Al", "quadrupole_coupling_size_MHz": 2.22, "highest_NQR_line_MHz": 0.595}}}, "ground_state": {"method": "r²SCAN", "program": "dft", "energy_above_hull_meV_per_atom": 73, "magnetic_order": "none"}, "notes_on_the_results": {"notes": ["By Löwdin's projections, Al's p orbital along the axis of Vzz holds 0.79 electrons, and the two across it 0.67 each on average. These counts move charge from anions to cations, so they compare only between sites with like neighbours, and to about 0.03 electron. In our tests an imbalance of under 0.2 electron followed the gradient poorly.", "At Ag and Ga, a coarser mesh of k-points may change the gradient by up to a quarter, or by 0.04 × 10²¹ V/m² where it is small.", "Where the asymmetry is near 1, Vzz's sign and axis say little.", "The remaining notes are on the crystal's structure and ground state.", "Another structure of this formula, one from Alexandria in space group R-3m, lies 28 meV per atom below the crystal."]}, "run_times": {"this_property": ["r²SCAN single point with electric field gradients, 2 runs (8 atoms): 11 s (3,136 k-points) and 28 s (1,440 k-points) on 16 vCPUs.", "r²SCAN single point (8 atoms, 720 k-points): 5 s on 16 vCPUs (AMD EPYC).", "Together these used 12 vCPU-minutes."]}}